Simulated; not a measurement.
{"material": "amorphous Si₀.₉Nb₀.₁O₂.₀₅ on 4H-SiC", "family": "amorphous insulators on GaN and silicon carbide", "design": {"channel": "4H-SiC", "host": "Si", "guest": "Nb", "share": 0.1, "nitrogen": 0}, "what": "one periodic stack of amorphous Si₀.₉Nb₀.₁O₂.₀₅ and 4H-SiC(0001), with two interfaces", "formula": "Nb4C120H24O84Si151", "method": "Quenched from the melt with the learned potential PET-MAD, and partly relaxed in r²SCAN with the channel's inner planes held. The barriers use this stack's line-up, HSE06 edges for the channel, and dielectric-dependent PBE0 edges for the vibrating glass. The channel is two mirrored halves, whose backs are capped with hydrogen and face each other across a gap.", "check_against_measurements": {"summary": "Barriers for holes were compared with 18 photoemission values from three groups, mostly of simple oxides on GaN. A change of insulator within one group's values was 0.63 eV off, against 1.03 eV for predicting no change, but among the metal oxides alone it was hardly better than predicting no change. Barriers for electrons failed the same check (1.6 eV off, no better than no change), and oxynitrides, the interface's own dipole and the other properties are unchecked.", "properties": {"barrier for holes": {"bar": "missed, with an error in a change of 0.63 eV, where 0.5 was allowed and predicting no change gives 1.03", "least_change_taken_as_resolved": "0.65 eV"}}, "failed": {"barrier for electrons": "an error in a change of 1.63 eV, against a bar of 0.50 and 1.60 for predicting no change"}}, "known_limit": "Against 12 measured cases on GaN and SiC, ten of this method's conduction edges were within about 0.8 eV, as often high as low. MgO's was about 3 eV too low, and that of an oxide of Al and Ti 1.5 eV too high. So a change in the barrier for electrons between insulators was no better than predicting none.", "caveats": ["By our own rule, a cell is partly crystallised if its cations' strongest Bragg peak is over half a perfect crystal's. Glassy ones have 0.15 to 0.4 of it, and some lie between.", "The hybrid's gaps of these glasses can miss those of real films by about 2 eV either way. Silica's is 9.9 eV against a measured 8.9 (Afanas'ev and Stesmans, 2000), and MgO's barriers on GaN are 2.3 eV for holes and 0.1 for electrons, against a measured 1.2 and 2.8 (Supardan and colleagues, 2019)."], "against_photoemission": "This very pair wasn't compared. In the check's SiO₂ on 4H-SiC, the insulator's conduction edge over the channel's valence edge is 0.13 eV above one group's measured value, and the barrier for holes is 0.88 eV above one group's measured value. This design may miss by another amount.", "quench_ps": 13.8, "partly_crystallised": false, "strongest_bragg_peak_of_the_cations": 0.233, "barriers_ev": {"electrons": 1.554, "holes": 3.922}, "r2scan_gap_at_one_k_point_ev": 2.195, "largest_force_left_ev_angstrom": 0.07, "structure_from_learned_potential": {"lattice_angstrom": [[9.228, 5.328, 0.0], [-9.228, 5.328, 0.0], [0.0, 0.0, 46.374]], "sites_fractional": [["Si", 0.9975, 0.4987, 0.5893], ["Si", 0.1654, 0.8338, 0.5898], ["Si", 0.0013, 0.994, 0.5904], ["Si", 0.1728, 0.3355, 0.5925], ["Si", 0.3274, 0.6682, 0.5918], ["Si", 0.3391, 0.1688, 0.5897], ["Si", 0.4982, 0.5036, 0.5916], ["Si", 0.6712, 0.838, 0.5929], ["Si", 0.4999, 0.9995, 0.591], ["Si", 0.6674, 0.3337, 0.5894], ["Si", 0.8324, 0.6623, 0.589], ["Si", 0.8384, 0.1631, 0.5925], ["C", 0.1643, 0.6669, 0.5769], ["C", 0.3344, 0.9996, 0.5768], ["C", 0.1681, 0.1661, 0.5784], ["C", 0.3326, 0.503, 0.5777], ["C", 0.5005, 0.832, 0.5788], ["C", 0.5022, 0.338, 0.577], ["C", 0.6665, 0.669, 0.5786], ["C", 0.8362, 0.9989, 0.5775], ["C", 0.6698, 0.1656, 0.5784], ["C", 0.8323, 0.4974, 0.575], ["C", 0.9988, 0.8299, 0.576], ["C", 0.003, 0.3318, 0.5789], ["Si", 0.1663, 0.6668, 0.5364], ["Si", 0.3336, 0.9999, 0.5364], ["Si", 0.1667, 0.1668, 0.537], ["Si", 0.333, 0.5006, 0.5369], ["Si", 0.5002, 0.8327, 0.5373], ["Si", 0.5005, 0.3347, 0.5364], ["Si", 0.6662, 0.6673, 0.5371], ["Si", 0.8335, 0.9996, 0.5368], ["Si", 0.6676, 0.1663, 0.537], ["Si", 0.8331, 0.4996, 0.5355], ["Si", 0.9997, 0.8326, 0.536], ["Si", 0.0005, 0.3325, 0.5372], ["C", 0.1667, 0.5, 0.5232], ["C", 0.3333, 0.8333, 0.5232], ["C", 0.1667, 1.0, 0.5232], ["C", 0.3333, 0.3333, 0.5232], ["C", 0.5, 0.6667, 0.5232], ["C", 0.5, 0.1667, 0.5232], ["C", 0.6667, 0.5, 0.5232], ["C", 0.8333, 0.8333, 0.5232], ["C", 0.6667, 1.0, 0.5232], ["C", 0.8333, 0.3333, 0.5232], ["C", 0.0, 0.6667, 0.5232], ["C", 0.0, 0.1667, 0.5232], ["Si", 0.1667, 0.5, 0.4824], ["Si", 0.3333, 0.8333, 0.4824], ["Si", 0.1667, 1.0, 0.4824], ["Si", 0.3333, 0.3333, 0.4824], ["Si", 0.5, 0.6667, 0.4824], ["Si", 0.5, 0.1667, 0.4824], ["Si", 0.6667, 0.5, 0.4824], ["Si", 0.8333, 0.8333, 0.4824], ["Si", 0.6667, 1.0, 0.4824], ["Si", 0.8333, 0.3333, 0.4824], ["Si", 0.0, 0.6667, 0.4824], ["Si", 0.0, 0.1667, 0.4824], ["C", 0.1667, 0.6667, 0.4688], ["C", 0.3333, 0.0, 0.4688], ["C", 0.1667, 0.1667, 0.4688], ["C", 0.3333, 0.5, 0.4688], ["C", 0.5, 0.8333, 0.4688], ["C", 0.5, 0.3333, 0.4688], ["C", 0.6667, 0.6667, 0.4688], ["C", 0.8333, 0.0, 0.4688], ["C", 0.6667, 0.1667, 0.4688], ["C", 0.8333, 0.5, 0.4688], ["C", 0.0, 0.8333, 0.4688], ["C", 0.0, 0.3333, 0.4688], ["Si", 0.1667, 0.6667, 0.428], ["Si", 0.3333, 0.0, 0.428], ["Si", 0.1667, 0.1667, 0.428], ["Si", 0.3333, 0.5, 0.428], ["Si", 0.5, 0.8333, 0.428], ["Si", 0.5, 0.3333, 0.428], ["Si", 0.6667, 0.6667, 0.428], ["Si", 0.8333, 0.0, 0.428], ["Si", 0.6667, 0.1667, 0.428], ["Si", 0.8333, 0.5, 0.428], ["Si", 0.0, 0.8333, 0.428], ["Si", 0.0, 0.3333, 0.428], ["C", 1.0, 0.5, 0.4146], ["C", 0.1667, 0.8333, 0.4146], ["C", 0.0, 0.0, 0.4146], ["C", 0.1667, 0.3333, 0.4146], ["C", 0.3333, 0.6667, 0.4146], ["C", 0.3333, 0.1667, 0.4146], ["C", 0.5, 0.5, 0.4146], ["C", 0.6667, 0.8333, 0.4146], ["C", 0.5, 1.0, 0.4146], ["C", 0.6667, 0.3333, 0.4146], ["C", 0.8333, 0.6667, 0.4146], ["C", 0.8333, 0.1667, 0.4146], ["Si", 1.0, 0.5, 0.3738], ["Si", 0.1667, 0.8333, 0.3738], ["Si", 0.0, 0.0, 0.3738], ["Si", 0.1667, 0.3333, 0.3738], ["Si", 0.3333, 0.6667, 0.3738], ["Si", 0.3333, 0.1667, 0.3738], ["Si", 0.5, 0.5, 0.3738], ["Si", 0.6667, 0.8333, 0.3738], ["Si", 0.5, 1.0, 0.3738], ["Si", 0.6667, 0.3333, 0.3738], ["Si", 0.8333, 0.6667, 0.3738], ["Si", 0.8333, 0.1667, 0.3738], ["C", 0.1667, 0.6667, 0.3602], ["C", 0.3333, 0.0, 0.3602], ["C", 0.1667, 0.1667, 0.3602], ["C", 0.3333, 0.5, 0.3602], ["C", 0.5, 0.8333, 0.3602], ["C", 0.5, 0.3333, 0.3602], ["C", 0.6667, 0.6667, 0.3602], ["C", 0.8333, 0.0, 0.3602], ["C", 0.6667, 0.1667, 0.3602], ["C", 0.8333, 0.5, 0.3602], ["C", 0.0, 0.8333, 0.3602], ["C", 0.0, 0.3333, 0.3602], ["H", 0.1667, 0.6667, 0.3371], ["H", 0.3333, 0.0, 0.3371], ["H", 0.1667, 0.1667, 0.3371], ["H", 0.3333, 0.5, 0.3371], ["H", 0.5, 0.8333, 0.3371], ["H", 0.5, 0.3333, 0.3371], ["H", 0.6667, 0.6667, 0.3371], ["H", 0.8333, 0.0, 0.3371], ["H", 0.6667, 0.1667, 0.3371], ["H", 0.8333, 0.5, 0.3371], ["H", 0.0, 0.8333, 0.3371], ["H", 0.0, 0.3333, 0.3371], ["Si", 0.006, 0.5057, 0.9984], ["Si", 0.1679, 0.8383, 0.9999], ["Si", 0.999, 0.0036, 0.0004], ["Si", 0.1682, 0.3402, 0.9987], ["Si", 0.3335, 0.6685, 0.9993], ["Si", 0.33, 0.1669, 0.0018], ["Si", 0.4988, 0.5017, 0.0007], ["Si", 0.6673, 0.8366, 0.0002], ["Si", 0.494, 0.0045, 0.998], ["Si", 0.6632, 0.3387, 0.0001], ["Si", 0.8347, 0.6706, 0.0014], ["Si", 0.8328, 0.1759, 0.9972], ["C", 0.1687, 0.6719, 0.0132], ["C", 0.3324, 0.0019, 0.0148], ["C", 0.1643, 0.1707, 0.013], ["C", 0.3342, 0.5036, 0.0137], ["C", 0.5004, 0.8387, 0.0115], ["C", 0.4972, 0.3351, 0.0145], ["C", 0.6661, 0.6691, 0.0141], ["C", 0.8325, 0.0069, 0.0127], ["C", 0.6642, 0.1698, 0.0116], ["C", 0.8354, 0.5028, 0.0125], ["C", 0.0013, 0.8374, 0.0141], ["C", 0.9995, 0.3364, 0.0126], ["Si", 0.1669, 0.6674, 0.0539], ["Si", 0.3334, 0.9999, 0.0547], ["Si", 0.1659, 0.1675, 0.0541], ["Si", 0.3332, 0.5005, 0.0542], ["Si", 0.4999, 0.8344, 0.0535], ["Si", 0.4995, 0.3335, 0.0547], ["Si", 0.6663, 0.667, 0.0546], ["Si", 0.8333, 0.002, 0.0539], ["Si", 0.6662, 0.1669, 0.0534], ["Si", 0.8341, 0.5004, 0.0539], ["Si", 0.0006, 0.8341, 0.0545], ["Si", 0.9996, 0.3335, 0.0536], ["C", 0.1667, 0.5, 0.0678], ["C", 0.3333, 0.8333, 0.0678], ["C", 0.1667, 1.0, 0.0678], ["C", 0.3333, 0.3333, 0.0678], ["C", 0.5, 0.6667, 0.0678], ["C", 0.5, 0.1667, 0.0678], ["C", 0.6667, 0.5, 0.0678], ["C", 0.8333, 0.8333, 0.0678], ["C", 0.6667, 1.0, 0.0678], ["C", 0.8333, 0.3333, 0.0678], ["C", 0.0, 0.6667, 0.0678], ["C", 0.0, 0.1667, 0.0678], ["Si", 0.1667, 0.5, 0.1086], ["Si", 0.3333, 0.8333, 0.1086], ["Si", 0.1667, 1.0, 0.1086], ["Si", 0.3333, 0.3333, 0.1086], ["Si", 0.5, 0.6667, 0.1086], ["Si", 0.5, 0.1667, 0.1086], ["Si", 0.6667, 0.5, 0.1086], ["Si", 0.8333, 0.8333, 0.1086], ["Si", 0.6667, 1.0, 0.1086], ["Si", 0.8333, 0.3333, 0.1086], ["Si", 0.0, 0.6667, 0.1086], ["Si", 0.0, 0.1667, 0.1086], ["C", 0.1667, 0.6667, 0.1222], ["C", 0.3333, 0.0, 0.1222], ["C", 0.1667, 0.1667, 0.1222], ["C", 0.3333, 0.5, 0.1222], ["C", 0.5, 0.8333, 0.1222], ["C", 0.5, 0.3333, 0.1222], ["C", 0.6667, 0.6667, 0.1222], ["C", 0.8333, 0.0, 0.1222], ["C", 0.6667, 0.1667, 0.1222], ["C", 0.8333, 0.5, 0.1222], ["C", 0.0, 0.8333, 0.1222], ["C", 0.0, 0.3333, 0.1222], ["Si", 0.1667, 0.6667, 0.1629], ["Si", 0.3333, 0.0, 0.1629], ["Si", 0.1667, 0.1667, 0.1629], ["Si", 0.3333, 0.5, 0.1629], ["Si", 0.5, 0.8333, 0.1629], ["Si", 0.5, 0.3333, 0.1629], ["Si", 0.6667, 0.6667, 0.1629], ["Si", 0.8333, 0.0, 0.1629], ["Si", 0.6667, 0.1667, 0.1629], ["Si", 0.8333, 0.5, 0.1629], ["Si", 0.0, 0.8333, 0.1629], ["Si", 0.0, 0.3333, 0.1629], ["C", 1.0, 0.5, 0.1763], ["C", 0.1667, 0.8333, 0.1763], ["C", 0.0, 0.0, 0.1763], ["C", 0.1667, 0.3333, 0.1763], ["C", 0.3333, 0.6667, 0.1763], ["C", 0.3333, 0.1667, 0.1763], ["C", 0.5, 0.5, 0.1763], ["C", 0.6667, 0.8333, 0.1763], ["C", 0.5, 1.0, 0.1763], ["C", 0.6667, 0.3333, 0.1763], ["C", 0.8333, 0.6667, 0.1763], ["C", 0.8333, 0.1667, 0.1763], ["Si", 1.0, 0.5, 0.2172], ["Si", 0.1667, 0.8333, 0.2172], ["Si", 0.0, 0.0, 0.2172], ["Si", 0.1667, 0.3333, 0.2172], ["Si", 0.3333, 0.6667, 0.2172], ["Si", 0.3333, 0.1667, 0.2172], ["Si", 0.5, 0.5, 0.2172], ["Si", 0.6667, 0.8333, 0.2172], ["Si", 0.5, 1.0, 0.2172], ["Si", 0.6667, 0.3333, 0.2172], ["Si", 0.8333, 0.6667, 0.2172], ["Si", 0.8333, 0.1667, 0.2172], ["C", 0.1667, 0.6667, 0.2308], ["C", 0.3333, 0.0, 0.2308], ["C", 0.1667, 0.1667, 0.2308], ["C", 0.3333, 0.5, 0.2308], ["C", 0.5, 0.8333, 0.2308], ["C", 0.5, 0.3333, 0.2308], ["C", 0.6667, 0.6667, 0.2308], ["C", 0.8333, 0.0, 0.2308], ["C", 0.6667, 0.1667, 0.2308], ["C", 0.8333, 0.5, 0.2308], ["C", 0.0, 0.8333, 0.2308], ["C", 0.0, 0.3333, 0.2308], ["H", 0.1667, 0.6667, 0.2539], ["H", 0.3333, 0.0, 0.2539], ["H", 0.1667, 0.1667, 0.2539], ["H", 0.3333, 0.5, 0.2539], ["H", 0.5, 0.8333, 0.2539], ["H", 0.5, 0.3333, 0.2539], ["H", 0.6667, 0.6667, 0.2539], ["H", 0.8333, 0.0, 0.2539], ["H", 0.6667, 0.1667, 0.2539], ["H", 0.8333, 0.5, 0.2539], ["H", 0.0, 0.8333, 0.2539], ["H", 0.0, 0.3333, 0.2539], ["O", 0.9348, 0.5843, 0.9131], ["O", 0.4705, 0.1248, 0.6714], ["O", 0.2432, 0.0168, 0.8559], ["Si", 0.5186, 0.3001, 0.7959], ["Nb", 0.9504, 0.8837, 0.787], ["Si", 0.3797, 0.1873, 0.8975], ["O", 0.0955, 0.709, 0.7807], ["O", 0.0764, 0.9796, 0.7146], ["Si", 0.2091, 0.0352, 0.7385], ["O", 0.2984, 0.6722, 0.6263], ["O", 0.7179, 0.6766, 0.8389], ["O", 0.8084, 0.1002, 0.9083], ["Si", 0.9117, 0.9441, 0.7062], ["Si", 0.4106, 0.8142, 0.8194], ["O", 0.9008, 0.601, 0.8225], ["O", 0.328, 0.6551, 0.9643], ["O", 0.3443, 0.2036, 0.7313], ["Si", 0.4059, 0.0819, 0.8444], ["O", 0.4557, 0.9655, 0.8361], ["O", 0.3197, 0.1479, 0.9669], ["O", 0.7482, 0.3085, 0.9142], ["O", 0.4596, 0.2956, 0.9234], ["O", 0.4818, 0.5098, 0.6268], ["O", 0.6892, 0.8333, 0.9648], ["Si", 0.3576, 0.172, 0.6587], ["O", 0.8348, 0.2098, 0.7769], ["O", 0.2056, 0.6781, 0.9124], ["Nb", 0.1862, 0.5147, 0.9378], ["Si", 0.978, 0.5604, 0.7973], ["Si", 0.4433, 0.381, 0.7412], ["O", 0.6836, 0.3507, 0.6248], ["O", 0.0013, 0.9671, 0.6253], ["O", 0.8907, 0.054, 0.7276], ["O", 0.0835, 0.387, 0.7145], ["O", 0.177, 0.3597, 0.9641], ["O", 0.8256, 0.1906, 0.9615], ["Si", 0.8345, 0.8322, 0.9541], ["Si", 0.5035, 0.9981, 0.6606], ["Si", 0.3423, 0.4346, 0.6491], ["O", 0.5939, 0.2405, 0.7731], ["O", 0.6813, 0.5254, 0.9214], ["O", 0.9774, 0.9806, 0.9649], ["Si", 0.7475, 0.5401, 0.8386], ["O", 0.7989, 0.2874, 0.7304], ["Nb", 0.8226, 0.9522, 0.8915], ["O", 0.2994, 0.4831, 0.9085], ["O", 0.8566, 0.4652, 0.7738], ["O", 0.123, 0.358, 0.7641], ["O", 0.8369, 0.6914, 0.9661], ["O", 0.4659, 0.5475, 0.8628], ["O", 0.8275, 0.7125, 0.7638], ["O", 0.6633, 0.0288, 0.6694], ["O", 0.3233, 0.5488, 0.6695], ["Si", 0.9772, 0.6377, 0.6857], ["O", 0.9161, 0.6273, 0.7183], ["O", 0.0463, 0.5392, 0.8671], ["O", 0.3604, 0.4683, 0.7319], ["Si", 0.2464, 0.7742, 0.762], ["O", 0.2979, 0.2644, 0.881], ["O", 0.3699, 0.3239, 0.6691], ["O", 0.0542, 0.7823, 0.8769], ["O", 0.8294, 0.6371, 0.6239], ["O", 0.8836, 0.9873, 0.6735], ["Si", 0.0734, 0.9113, 0.8567], ["O", 0.7869, 0.7761, 0.7121], ["Si", 0.2136, 0.4751, 0.7383], ["O", 0.649, 0.352, 0.9653], ["Si", 0.8504, 0.2495, 0.9281], ["Si", 0.7793, 0.6426, 0.7317], ["O", 0.1994, 0.3471, 0.6278], ["O", 0.4873, 0.1778, 0.8729], ["O", 0.3654, 0.1812, 0.6239], ["O", 0.5328, 0.7653, 0.8226], ["O", 0.0213, 0.8762, 0.824], ["Si", 0.5833, 0.6978, 0.8485], ["Si", 0.3175, 0.0101, 0.9506], ["O", 0.834, 0.836, 0.9192], ["O", 0.6895, 0.8625, 0.6283], ["O", 0.9891, 0.7813, 0.6701], ["O", 0.2728, 0.6882, 0.8361], ["Si", 0.3122, 0.4238, 0.8775], ["O", 0.6294, 0.4173, 0.818], ["O", 0.2598, 0.91, 0.7421], ["O", 0.1982, 0.0399, 0.6651], ["O", 0.1821, 0.8619, 0.9643], ["O", 0.8516, 0.9667, 0.7923], ["O", 0.4646, 0.009, 0.9625], ["O", 0.2459, 0.642, 0.7434], ["O", 0.4449, 0.3705, 0.7762], ["Si", 0.2787, 0.6723, 0.6616], ["O", 0.3895, 0.8367, 0.6721], ["O", 0.5035, 0.4934, 0.9652], ["O", 0.496, 0.9988, 0.6257], ["O", 0.9731, 0.4944, 0.6241], ["O", 0.6171, 0.4905, 0.7308], ["Si", 0.0727, 0.655, 0.8925], ["O", 0.9856, 0.9909, 0.87], ["Si", 0.7587, 0.2979, 0.7641], ["Si", 0.1425, 0.5241, 0.8424], ["Si", 0.0813, 0.9051, 0.6467], ["O", 0.1949, 0.4132, 0.8532], ["O", 0.8501, 0.1433, 0.6276], ["Si", 0.8284, 0.4924, 0.6367], ["O", 0.2992, 0.0319, 0.9161], ["O", 0.0519, 0.4758, 0.8123], ["O", 0.8402, 0.4976, 0.6708], ["O", 0.0304, 0.5128, 0.964], ["O", 0.1595, 0.8431, 0.625], ["O", 0.0144, 0.3572, 0.9191], ["O", 0.4081, 0.1653, 0.8152], ["Nb", 0.9461, 0.2388, 0.7419], ["Si", 0.777, 0.0039, 0.6503], ["O", 0.1256, 0.6357, 0.6772], ["Si", 0.5692, 0.4166, 0.9451], ["Si", 0.7747, 0.4678, 0.9041], ["O", 0.1258, 0.0279, 0.7684], ["O", 0.653, 0.8325, 0.8721], ["O", 0.3771, 0.8287, 0.7857], ["O", 0.7443, 0.4749, 0.8699]]}, "structure_after_r2scan": {"lattice_angstrom": [[9.228, 5.328, 0.0], [-9.228, 5.328, 0.0], [0.0, 0.0, 46.374]], "sites_fractional": [["Si", 0.9974, 0.4966, 0.5894], ["Si", 0.165, 0.8315, 0.5898], ["Si", 0.0008, 0.9915, 0.5906], ["Si", 0.1722, 0.3329, 0.5925], ["Si", 0.3267, 0.6653, 0.5917], ["Si", 0.3382, 0.1659, 0.5898], ["Si", 0.4975, 0.5008, 0.5916], ["Si", 0.6702, 0.8349, 0.5927], ["Si", 0.4991, 0.9969, 0.5909], ["Si", 0.6663, 0.3305, 0.5895], ["Si", 0.8315, 0.66, 0.5892], ["Si", 0.8377, 0.1602, 0.5928], ["C", 0.164, 0.6649, 0.5769], ["C", 0.334, 0.9975, 0.5769], ["C", 0.1674, 0.1637, 0.5786], ["C", 0.3322, 0.5008, 0.5778], ["C", 0.4997, 0.8298, 0.5789], ["C", 0.5013, 0.3352, 0.5772], ["C", 0.6659, 0.6665, 0.5787], ["C", 0.8359, 0.9968, 0.5776], ["C", 0.6692, 0.1631, 0.5786], ["C", 0.8317, 0.4953, 0.5752], ["C", 0.9982, 0.8277, 0.5762], ["C", 0.0024, 0.3297, 0.5792], ["Si", 0.1661, 0.6664, 0.5364], ["Si", 0.3334, 0.9994, 0.5364], ["Si", 0.1665, 0.1663, 0.5371], ["Si", 0.3329, 0.5002, 0.537], ["Si", 0.4999, 0.8322, 0.5373], ["Si", 0.5004, 0.3343, 0.5365], ["Si", 0.6661, 0.6668, 0.5371], ["Si", 0.8336, 0.9993, 0.5369], ["Si", 0.6676, 0.1659, 0.5371], ["Si", 0.833, 0.4992, 0.5357], ["Si", 0.9995, 0.8321, 0.5361], ["Si", 0.0004, 0.3321, 0.5373], ["C", 0.1667, 0.5, 0.5232], ["C", 0.3333, 0.8333, 0.5232], ["C", 0.1667, 1.0, 0.5232], ["C", 0.3333, 0.3333, 0.5232], ["C", 0.5, 0.6667, 0.5232], ["C", 0.5, 0.1667, 0.5232], ["C", 0.6667, 0.5, 0.5232], ["C", 0.8333, 0.8333, 0.5232], ["C", 0.6667, 1.0, 0.5232], ["C", 0.8333, 0.3333, 0.5232], ["C", 0.0, 0.6667, 0.5232], ["C", 0.0, 0.1667, 0.5232], ["Si", 0.1667, 0.5, 0.4824], ["Si", 0.3333, 0.8333, 0.4824], ["Si", 0.1667, 1.0, 0.4824], ["Si", 0.3333, 0.3333, 0.4824], ["Si", 0.5, 0.6667, 0.4824], ["Si", 0.5, 0.1667, 0.4824], ["Si", 0.6667, 0.5, 0.4824], ["Si", 0.8333, 0.8333, 0.4824], ["Si", 0.6667, 1.0, 0.4824], ["Si", 0.8333, 0.3333, 0.4824], ["Si", 0.0, 0.6667, 0.4824], ["Si", 0.0, 0.1667, 0.4824], ["C", 0.1667, 0.6667, 0.4688], ["C", 0.3333, 0.0, 0.4688], ["C", 0.1667, 0.1667, 0.4688], ["C", 0.3333, 0.5, 0.4688], ["C", 0.5, 0.8333, 0.4688], ["C", 0.5, 0.3333, 0.4688], ["C", 0.6667, 0.6667, 0.4688], ["C", 0.8333, 0.0, 0.4688], ["C", 0.6667, 0.1667, 0.4688], ["C", 0.8333, 0.5, 0.4688], ["C", 0.0, 0.8333, 0.4688], ["C", 0.0, 0.3333, 0.4688], ["Si", 0.1667, 0.6667, 0.428], ["Si", 0.3333, 0.0, 0.428], ["Si", 0.1667, 0.1667, 0.428], ["Si", 0.3333, 0.5, 0.428], ["Si", 0.5, 0.8333, 0.428], ["Si", 0.5, 0.3333, 0.428], ["Si", 0.6667, 0.6667, 0.428], ["Si", 0.8333, 0.0, 0.428], ["Si", 0.6667, 0.1667, 0.428], ["Si", 0.8333, 0.5, 0.428], ["Si", 0.0, 0.8333, 0.428], ["Si", 0.0, 0.3333, 0.428], ["C", 1.0, 0.5, 0.4146], ["C", 0.1667, 0.8333, 0.4146], ["C", 0.0, 0.0, 0.4146], ["C", 0.1667, 0.3333, 0.4146], ["C", 0.3333, 0.6667, 0.4146], ["C", 0.3333, 0.1667, 0.4146], ["C", 0.5, 0.5, 0.4146], ["C", 0.6667, 0.8333, 0.4146], ["C", 0.5, 1.0, 0.4146], ["C", 0.6667, 0.3333, 0.4146], ["C", 0.8333, 0.6667, 0.4146], ["C", 0.8333, 0.1667, 0.4146], ["Si", 1.0, 0.5, 0.3738], ["Si", 0.1667, 0.8333, 0.3738], ["Si", 0.0, 0.0, 0.3738], ["Si", 0.1667, 0.3333, 0.3738], ["Si", 0.3333, 0.6667, 0.3738], ["Si", 0.3333, 0.1667, 0.3738], ["Si", 0.5, 0.5, 0.3738], ["Si", 0.6667, 0.8333, 0.3738], ["Si", 0.5, 1.0, 0.3738], ["Si", 0.6667, 0.3333, 0.3738], ["Si", 0.8333, 0.6667, 0.3738], ["Si", 0.8333, 0.1667, 0.3738], ["C", 0.1667, 0.6667, 0.3602], ["C", 0.3333, 0.0, 0.3602], ["C", 0.1667, 0.1667, 0.3602], ["C", 0.3333, 0.5, 0.3602], ["C", 0.5, 0.8333, 0.3602], ["C", 0.5, 0.3333, 0.3602], ["C", 0.6667, 0.6667, 0.3602], ["C", 0.8333, 0.0, 0.3602], ["C", 0.6667, 0.1667, 0.3602], ["C", 0.8333, 0.5, 0.3602], ["C", 0.0, 0.8333, 0.3602], ["C", 0.0, 0.3333, 0.3602], ["H", 0.1667, 0.6667, 0.3371], ["H", 0.3333, 0.0, 0.3371], ["H", 0.1667, 0.1667, 0.3371], ["H", 0.3333, 0.5, 0.3371], ["H", 0.5, 0.8333, 0.3371], ["H", 0.5, 0.3333, 0.3371], ["H", 0.6667, 0.6667, 0.3371], ["H", 0.8333, 0.0, 0.3371], ["H", 0.6667, 0.1667, 0.3371], ["H", 0.8333, 0.5, 0.3371], ["H", 0.0, 0.8333, 0.3371], ["H", 0.0, 0.3333, 0.3371], ["Si", 0.0057, 0.5034, 0.9987], ["Si", 0.1675, 0.8366, 0.0004], ["Si", 0.9987, 0.0015, 0.0007], ["Si", 0.1681, 0.3376, 0.9995], ["Si", 0.3332, 0.6666, 0.9997], ["Si", 0.3302, 0.1652, 0.002], ["Si", 0.4987, 0.4994, 0.0009], ["Si", 0.6672, 0.8345, 0.0003], ["Si", 0.4944, 0.0026, 0.9986], ["Si", 0.6632, 0.3365, 0.0005], ["Si", 0.8344, 0.6689, 0.0016], ["Si", 0.8324, 0.1728, 0.9977], ["C", 0.1683, 0.6703, 0.0133], ["C", 0.3325, 0.0005, 0.0151], ["C", 0.1645, 0.1687, 0.0132], ["C", 0.3345, 0.5021, 0.014], ["C", 0.5004, 0.8367, 0.0116], ["C", 0.4971, 0.3332, 0.0146], ["C", 0.6655, 0.667, 0.0142], ["C", 0.8323, 0.005, 0.0129], ["C", 0.6645, 0.1682, 0.0118], ["C", 0.8353, 0.5013, 0.0125], ["C", 0.0011, 0.8357, 0.0143], ["C", 0.9991, 0.3341, 0.0129], ["Si", 0.1669, 0.6672, 0.054], ["Si", 0.3334, 0.9996, 0.0548], ["Si", 0.1658, 0.167, 0.0542], ["Si", 0.3334, 0.5002, 0.0543], ["Si", 0.4999, 0.834, 0.0536], ["Si", 0.4993, 0.3331, 0.0547], ["Si", 0.666, 0.6665, 0.0545], ["Si", 0.8332, 0.0016, 0.0539], ["Si", 0.6661, 0.1665, 0.0535], ["Si", 0.8342, 0.5001, 0.0539], ["Si", 0.0006, 0.8338, 0.0546], ["Si", 0.9995, 0.3331, 0.0537], ["C", 0.1667, 0.5, 0.0678], ["C", 0.3333, 0.8333, 0.0678], ["C", 0.1667, 1.0, 0.0678], ["C", 0.3333, 0.3333, 0.0678], ["C", 0.5, 0.6667, 0.0678], ["C", 0.5, 0.1667, 0.0678], ["C", 0.6667, 0.5, 0.0678], ["C", 0.8333, 0.8333, 0.0678], ["C", 0.6667, 1.0, 0.0678], ["C", 0.8333, 0.3333, 0.0678], ["C", 0.0, 0.6667, 0.0678], ["C", 0.0, 0.1667, 0.0678], ["Si", 0.1667, 0.5, 0.1086], ["Si", 0.3333, 0.8333, 0.1086], ["Si", 0.1667, 1.0, 0.1086], ["Si", 0.3333, 0.3333, 0.1086], ["Si", 0.5, 0.6667, 0.1086], ["Si", 0.5, 0.1667, 0.1086], ["Si", 0.6667, 0.5, 0.1086], ["Si", 0.8333, 0.8333, 0.1086], ["Si", 0.6667, 1.0, 0.1086], ["Si", 0.8333, 0.3333, 0.1086], ["Si", 0.0, 0.6667, 0.1086], ["Si", 0.0, 0.1667, 0.1086], ["C", 0.1667, 0.6667, 0.1222], ["C", 0.3333, 0.0, 0.1222], ["C", 0.1667, 0.1667, 0.1222], ["C", 0.3333, 0.5, 0.1222], ["C", 0.5, 0.8333, 0.1222], ["C", 0.5, 0.3333, 0.1222], ["C", 0.6667, 0.6667, 0.1222], ["C", 0.8333, 0.0, 0.1222], ["C", 0.6667, 0.1667, 0.1222], ["C", 0.8333, 0.5, 0.1222], ["C", 0.0, 0.8333, 0.1222], ["C", 0.0, 0.3333, 0.1222], ["Si", 0.1667, 0.6667, 0.1629], ["Si", 0.3333, 0.0, 0.1629], ["Si", 0.1667, 0.1667, 0.1629], ["Si", 0.3333, 0.5, 0.1629], ["Si", 0.5, 0.8333, 0.1629], ["Si", 0.5, 0.3333, 0.1629], ["Si", 0.6667, 0.6667, 0.1629], ["Si", 0.8333, 0.0, 0.1629], ["Si", 0.6667, 0.1667, 0.1629], ["Si", 0.8333, 0.5, 0.1629], ["Si", 0.0, 0.8333, 0.1629], ["Si", 0.0, 0.3333, 0.1629], ["C", 1.0, 0.5, 0.1763], ["C", 0.1667, 0.8333, 0.1763], ["C", 0.0, 0.0, 0.1763], ["C", 0.1667, 0.3333, 0.1763], ["C", 0.3333, 0.6667, 0.1763], ["C", 0.3333, 0.1667, 0.1763], ["C", 0.5, 0.5, 0.1763], ["C", 0.6667, 0.8333, 0.1763], ["C", 0.5, 1.0, 0.1763], ["C", 0.6667, 0.3333, 0.1763], ["C", 0.8333, 0.6667, 0.1763], ["C", 0.8333, 0.1667, 0.1763], ["Si", 1.0, 0.5, 0.2172], ["Si", 0.1667, 0.8333, 0.2172], ["Si", 0.0, 0.0, 0.2172], ["Si", 0.1667, 0.3333, 0.2172], ["Si", 0.3333, 0.6667, 0.2172], ["Si", 0.3333, 0.1667, 0.2172], ["Si", 0.5, 0.5, 0.2172], ["Si", 0.6667, 0.8333, 0.2172], ["Si", 0.5, 1.0, 0.2172], ["Si", 0.6667, 0.3333, 0.2172], ["Si", 0.8333, 0.6667, 0.2172], ["Si", 0.8333, 0.1667, 0.2172], ["C", 0.1667, 0.6667, 0.2308], ["C", 0.3333, 0.0, 0.2308], ["C", 0.1667, 0.1667, 0.2308], ["C", 0.3333, 0.5, 0.2308], ["C", 0.5, 0.8333, 0.2308], ["C", 0.5, 0.3333, 0.2308], ["C", 0.6667, 0.6667, 0.2308], ["C", 0.8333, 0.0, 0.2308], ["C", 0.6667, 0.1667, 0.2308], ["C", 0.8333, 0.5, 0.2308], ["C", 0.0, 0.8333, 0.2308], ["C", 0.0, 0.3333, 0.2308], ["H", 0.1667, 0.6667, 0.2539], ["H", 0.3333, 0.0, 0.2539], ["H", 0.1667, 0.1667, 0.2539], ["H", 0.3333, 0.5, 0.2539], ["H", 0.5, 0.8333, 0.2539], ["H", 0.5, 0.3333, 0.2539], ["H", 0.6667, 0.6667, 0.2539], ["H", 0.8333, 0.0, 0.2539], ["H", 0.6667, 0.1667, 0.2539], ["H", 0.8333, 0.5, 0.2539], ["H", 0.0, 0.8333, 0.2539], ["H", 0.0, 0.3333, 0.2539], ["O", 0.9349, 0.5743, 0.9142], ["O", 0.4679, 0.1174, 0.6716], ["O", 0.2466, 0.0018, 0.8568], ["Si", 0.5222, 0.2815, 0.7965], ["Nb", 0.9469, 0.8667, 0.7878], ["Si", 0.3822, 0.1795, 0.8979], ["O", 0.0949, 0.6946, 0.7813], ["O", 0.0748, 0.964, 0.715], ["Si", 0.2053, 0.0221, 0.7393], ["O", 0.2959, 0.6645, 0.6264], ["O", 0.7145, 0.6586, 0.8378], ["O", 0.8085, 0.0894, 0.9087], ["Si", 0.9107, 0.9314, 0.7061], ["Si", 0.4093, 0.8008, 0.8212], ["O", 0.9021, 0.5881, 0.8231], ["O", 0.3274, 0.6516, 0.9647], ["O", 0.3414, 0.1908, 0.7326], ["Si", 0.4094, 0.0684, 0.8454], ["O", 0.4627, 0.953, 0.8383], ["O", 0.3207, 0.1444, 0.9671], ["O", 0.7471, 0.2987, 0.9149], ["O", 0.4618, 0.2899, 0.9234], ["O", 0.4815, 0.5051, 0.627], ["O", 0.69, 0.8313, 0.9649], ["Si", 0.3553, 0.1652, 0.6587], ["O", 0.8408, 0.1929, 0.7763], ["O", 0.2059, 0.6691, 0.9125], ["Nb", 0.1862, 0.5073, 0.9388], ["Si", 0.9804, 0.5466, 0.7982], ["Si", 0.4459, 0.3681, 0.7422], ["O", 0.6826, 0.3464, 0.6249], ["O", 0.0001, 0.963, 0.6257], ["O", 0.8941, 0.0426, 0.7281], ["O", 0.0948, 0.3782, 0.7145], ["O", 0.178, 0.3551, 0.9648], ["O", 0.824, 0.1831, 0.9619], ["Si", 0.835, 0.8305, 0.9542], ["Si", 0.5018, 0.9914, 0.6604], ["Si", 0.3419, 0.4288, 0.649], ["O", 0.5986, 0.222, 0.774], ["O", 0.6827, 0.5188, 0.9217], ["O", 0.9773, 0.9783, 0.9652], ["Si", 0.7479, 0.5248, 0.8388], ["O", 0.805, 0.2803, 0.7307], ["Nb", 0.8269, 0.9458, 0.8909], ["O", 0.3, 0.4723, 0.9099], ["O", 0.8583, 0.4472, 0.7754], ["O", 0.1217, 0.3531, 0.7648], ["O", 0.8369, 0.6898, 0.9664], ["O", 0.471, 0.5359, 0.8649], ["O", 0.8262, 0.695, 0.7645], ["O", 0.6608, 0.02, 0.6695], ["O", 0.3244, 0.5435, 0.6697], ["Si", 0.9768, 0.6303, 0.6855], ["O", 0.9184, 0.6177, 0.7185], ["O", 0.0411, 0.5224, 0.8683], ["O", 0.3657, 0.4595, 0.7344], ["Si", 0.2476, 0.7638, 0.7632], ["O", 0.2982, 0.2536, 0.8813], ["O", 0.3681, 0.3174, 0.6692], ["O", 0.051, 0.768, 0.8772], ["O", 0.8278, 0.6336, 0.6242], ["O", 0.8781, 0.9752, 0.674], ["Si", 0.0763, 0.8991, 0.857], ["O", 0.7865, 0.7643, 0.7131], ["Si", 0.2187, 0.4675, 0.7394], ["O", 0.6482, 0.3472, 0.9657], ["Si", 0.8501, 0.2397, 0.9285], ["Si", 0.7802, 0.6299, 0.732], ["O", 0.1986, 0.3427, 0.6279], ["O", 0.4901, 0.1695, 0.8734], ["O", 0.3627, 0.1741, 0.6241], ["O", 0.5248, 0.7432, 0.8234], ["O", 0.0261, 0.8639, 0.8242], ["Si", 0.5841, 0.6829, 0.8489], ["Si", 0.3189, 0.0061, 0.9512], ["O", 0.8363, 0.8316, 0.9191], ["O", 0.688, 0.8562, 0.6283], ["O", 0.9896, 0.7755, 0.6704], ["O", 0.2699, 0.6807, 0.8386], ["Si", 0.3147, 0.4145, 0.8789], ["O", 0.6317, 0.3948, 0.8194], ["O", 0.2593, 0.9001, 0.744], ["O", 0.1959, 0.0338, 0.6656], ["O", 0.1823, 0.8597, 0.9649], ["O", 0.8423, 0.9414, 0.795], ["O", 0.4652, 0.0053, 0.9632], ["O", 0.2518, 0.6344, 0.7446], ["O", 0.4516, 0.3559, 0.7772], ["Si", 0.2776, 0.6651, 0.6614], ["O", 0.3863, 0.8302, 0.6721], ["O", 0.5031, 0.488, 0.9654], ["O", 0.4952, 0.9934, 0.6257], ["O", 0.9727, 0.4921, 0.6244], ["O", 0.6189, 0.4764, 0.7314], ["Si", 0.0712, 0.6425, 0.8931], ["O", 0.9915, 0.9817, 0.8703], ["Si", 0.7636, 0.2817, 0.7649], ["Si", 0.1429, 0.5138, 0.844], ["Si", 0.0802, 0.8997, 0.6466], ["O", 0.1991, 0.406, 0.8546], ["O", 0.8493, 0.1377, 0.6281], ["Si", 0.827, 0.4887, 0.6366], ["O", 0.3028, 0.0256, 0.9166], ["O", 0.0556, 0.4646, 0.8136], ["O", 0.8382, 0.4921, 0.6708], ["O", 0.0313, 0.5077, 0.9643], ["O", 0.1592, 0.8389, 0.6252], ["O", 0.0141, 0.3483, 0.9199], ["O", 0.4096, 0.1453, 0.8153], ["Nb", 0.9514, 0.2309, 0.7406], ["Si", 0.7752, 0.9965, 0.6502], ["O", 0.1251, 0.6269, 0.6778], ["Si", 0.5689, 0.4112, 0.9453], ["Si", 0.775, 0.4587, 0.9049], ["O", 0.1177, 0.0154, 0.7686], ["O", 0.6583, 0.8205, 0.8718], ["O", 0.3743, 0.8181, 0.7878], ["O", 0.7462, 0.4666, 0.8707]]}, "definitions": "The barrier for holes is the channel's valence edge less the insulator's, and that for electrons is the insulator's conduction edge less the channel's. By our own rule, the glass's valence edge passes over one filled level for every 20 anions, which in oxides usually puts it 0.2 to 0.7 eV under the highest, and with nitrogen can put it further. Its conduction edge passes over up to as many empty levels that are spread over fewer than ten atoms.", "run_times": ["r²SCAN and HSE06 on the channel's crystal (8 atoms): 8 s on 16 vCPUs (Intel Xeon).", "melt, quench and vibrations of the glass with PET-MAD, 6 runs (113 atoms): 2,603 to 3,051 s each on 4 vCPUs (AMD EPYC).", "r²SCAN relaxation of the glass in the DFT code, 6 runs (113 atoms): 96 to 999 s each on 16 vCPUs (AMD EPYC, Intel Xeon).", "levels of the glass in the DFT code, once with HSE06 and twice with dielectric-dependent PBE0, 6 runs (113 atoms): 192 to 512 s each on 16 vCPUs (AMD EPYC, Intel Xeon).", "melt and quench of the insulator on the channel with PET-MAD, 10 runs (287 atoms): 746 to 1,639 s each on 16 vCPUs (AMD EPYC, Intel Xeon).", "r²SCAN relaxation of the stack in the DFT code, 10 runs (383 atoms): 158 to 807 s each on 16 vCPUs (AMD EPYC, Intel Xeon)."]}